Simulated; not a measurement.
{"formula": "Sc2MgPt4In", "space_group": "P4/mmm", "property": "electric field gradients and quadrupole couplings", "method": {"name": "r²SCAN", "program": "dft", "known_error": "These runs use's own PAW data, which differ from the ground state's."}, "notes": ["The gradients are for atoms at rest. Vzz is the tensor's principal value of largest size. A coupling is the size of eQVzz/h, for the isotope's tabulated quadrupole moment Q (Stone, IAEA, INDC(NDS)-0833, 2021). A site's number counts its element's sites in the structure's order.", "Spin–orbit coupling is left out, which can move the gradients at and beside Pt and In. In our tests it moved some heavy elements' by next to nothing, and Bi's in Bi₂Se₃ by over half.", "We haven't compared a gradient at Pt with measurement, so the known error doesn't cover it."], "caution": "Some of these results are doubtful; see the notes after them.", "values": {"sites": {"Sc1": {"Vzz_1e21_V_per_m2": -0.39, "asymmetry": 0.0, "isotope": "45Sc", "quadrupole_coupling_size_MHz": 2.07, "highest_NQR_line_MHz": 0.444}, "Sc2": {"Vzz_1e21_V_per_m2": 1.0, "asymmetry": 0.0, "isotope": "45Sc", "quadrupole_coupling_size_MHz": 5.33, "highest_NQR_line_MHz": 1.14}, "Mg": {"Vzz_1e21_V_per_m2": 0.24, "asymmetry": 0.0, "isotope": "25Mg", "quadrupole_coupling_size_MHz": 1.15, "highest_NQR_line_MHz": 0.345}, "Pt": {"Vzz_1e21_V_per_m2": 4.92, "asymmetry": 0.52, "Vzz_axis": "at right angles to c"}, "In": {"Vzz_1e21_V_per_m2": -0.49, "asymmetry": 0.0, "isotope": "115In", "quadrupole_coupling_size_MHz": 9.06, "highest_NQR_line_MHz": 1.51}}}, "structure": {"cell": {"a": 4.667, "c": 6.281}, "sites": [["Sc", "1a", 0, 0, 0], ["Sc", "1d", 0.5, 0.5, 0.5], ["Mg", "1b", 0, 0, 0.5], ["Pt", "4i", 0, 0.5, 0.2565], ["In", "1c", 0.5, 0.5, 0]], "relaxed_in": "r²SCAN", "starting_structure": "a calculated one from the Open Quantum Materials Database"}, "ground_state": {"method": "r²SCAN", "program": "dft", "energy_above_hull_meV_per_atom": 13, "magnetic_order": "none"}, "notes_on_the_results": {"notes": ["At Pt, a coarser mesh of k-points changes the gradient by 7%.", "By Löwdin's projections in the DFT code, Pt's d orbitals hold 9.15 electrons, and dxy + dx²−y² − (dxz + dyz)/2 − dz² is −0.05, with z along the axis of Vzz. These counts move charge from anions to cations, so they compare only between sites with like neighbours, and to about 0.03 electron. A positive imbalance makes Vzz more positive, but uneven p orbitals, which aren't counted, often outweigh it.", "The gradient at Pt is what is left of large parts that cancel.", "At Sc1, Sc2, Mg and In, a coarser mesh of k-points may change the gradient by up to a quarter, or by 0.04 × 10²¹ V/m² where it is small."]}, "run_times": {"this_property": ["r²SCAN single point with electric field gradients (8 atoms, 2,916 k-points): 80 s on 4 vCPUs (Intel Xeon).", "r²SCAN single point with electric field gradients on a coarser k-mesh as a check (8 atoms, 1,372 k-points): 26 s on 4 vCPUs (Intel Xeon).", "r²SCAN single point (8 atoms, 640 k-points): 20 s on 4 vCPUs (AMD EPYC).", "Together these used 8.4 vCPU-minutes."]}}